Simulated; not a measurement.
{"formula": "Lu3TaO7", "space_group": "C222_1", "property": "elastic stiffness", "method": {"name": "r²SCAN, from the stresses under strains of about 1% with the atoms relaxed, at 0 K", "program": "dft", "known_error": "In our tests of r²SCAN on semiconductors and insulators without moments, the bulk modulus was typically 6% from the measured one (167 crystals), and the shear modulus 4%, mostly too high (57)."}, "notes": ["The constants are the independent ones, in Voigt's notation, with x along a and y in the plane of a and b.", "The first three moduli are a polycrystal's, as Hill's means of Reuss's and Voigt's bounds, and they give the sound speeds and the Debye temperature. The hydrostatic bulk modulus is a single crystal's, in the limit of zero pressure. The minimum conductivity is Cahill's estimate of what vibrations alone would carry in the same solid fully disordered, at high temperature, and isn't the crystal's.", "An elastically stable crystal can still have unstable vibrations.", "The values leave out spin–orbit coupling.", "The remaining notes are on the crystal's structure and ground state.", "In a wide-gap oxide of Ti, V, Nb, Ta, Mo or W, the gap in r²SCAN is typically 0 to 15% below the measured edge of absorption, by our tests.", "With spin–orbit coupling a gap in r²SCAN is usually too narrow, so it needn't be nearer the real one than the gap without."], "values": {"bulk_modulus_GPa": 160, "shear_modulus_GPa": 91.2, "young_modulus_GPa": 230, "poisson_ratio": 0.26, "elastically_stable": true, "elastic_constants_GPa": {"C11": 207, "C12": 83.8, "C13": 118, "C22": 319, "C23": 113, "C33": 329, "C44": 104, "C55": 105, "C66": 76.6}, "density_g_per_cm3": 9.68, "hydrostatic_bulk_modulus_GPa": 156, "bulk_modulus_bounds_GPa": [156, 165], "shear_modulus_bounds_GPa": [89.2, 93.3], "universal_anisotropy_index": 0.29, "bulk_over_shear_modulus": 1.76, "young_moduli_along_x_y_z_GPa": [158, 269, 247], "linear_compressibilities_along_x_y_z_per_TPa": [3.42, 1.82, 1.19], "longitudinal_sound_speed_km_per_s": 5.4, "transverse_sound_speed_km_per_s": 3.07, "mean_sound_speed_km_per_s": 3.41, "debye_temperature_K": 435, "minimum_lattice_thermal_conductivity_W_per_m_K": 1.2}, "structure": {"cell": {"a": 7.437, "b": 10.325, "c": 7.306}, "sites": [["Lu", "4a", 0.0393, 0, 0], ["Lu", "8c", 0.2321, 0.2675, 0.7595], ["Ta", "4a", 0.5028, 0, 0], ["O", "4b", 0, 0.1291, 0.25], ["O", "4b", 0, 0.5727, 0.25], ["O", "4b", 0, 0.8596, 0.25], ["O", "8c", 0.1794, 0.3698, 0.0477], ["O", "8c", 0.2075, 0.3763, 0.475]], "relaxed_in": "r²SCAN", "starting_structure": "a calculated one from the Materials Project"}, "ground_state": {"method": "r²SCAN", "program": "dft", "energy_above_hull_meV_per_atom": 14, "magnetic_order": "none"}, "notes_on_the_results": {"notes": ["The remaining notes are on the crystal's structure and ground state.", "Another structure of this formula, one built by analogy with a form of Er₃TaO₇, in space group P-1, lies 6 meV per atom below the crystal."]}, "run_times": {"this_property": ["r²SCAN relaxation in a fixed cell for the elastic constants, 6 runs (22 atoms, 60 k-points, 5 steps): 83 s to 2.6 min each on 4 vCPUs, summing to 12 min.", "r²SCAN relaxation in a fixed cell for the elastic constants (22 atoms, 60 k-points, 1 step): 20 s on 16 vCPUs (Intel Xeon).", "Together these used 52 vCPU-minutes."]}}